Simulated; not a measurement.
{"formula": "ScCoAl", "space_group": "Amm2", "property": "relaxed structure and formation energy", "method": {"name": "r²SCAN", "program": "dft", "known_error": "On magnetic metals in our tests, it missed measured formation enthalpies by 0.08 eV per atom and volumes by 2% on average. Its competing phases and elements may have used any of our builds. Put on one zero, their energies agreed within 0.13 meV per atom in nine of ten, but about one magnetic run in fifty ended in another state."}, "notes": ["A learned potential took the relaxation's first steps, and DFT finished it. No distortion of lower symmetry was looked for, except any that an order of spins or orbitals brings, so the crystal may be unstable against one.", "The hull is built from a list of measured and predicted phases of these elements, in the same method. Most of those were relaxed by a learned potential and then loosely by DFT, which in a few left the potential's cell as it was.", "In our tests the cohesive energies of 22 transition metals missed by 0.4 eV per atom on average, and a compound carries its elements' errors in proportion.", "The states at the Fermi level are averaged over about 0.1 eV.", "A label such as Sc1 counts that element's sites, in the structure's order.", "The formation energy is relative to hcp Sc (ferromagnetic in r²SCAN, unlike the real metal; the moments lower that metal by about 40 meV per Sc atom), ferromagnetic fcc Co (lower in r²SCAN than its usual form) and fcc Al.", "The relaxed crystal is itself among the listed phases, one from the Materials Project.", "r²SCAN puts the magnetic metals Cr, Fe and Co too low in energy beside many of their compounds, so one that has been made can seem unstable, most of all where that element is among its competing phases. In our tests, the formation energies of CoSb, Co₂P, Zr₂Co, HfCo₂, FeGe, FeSi and Cr₃Si lay about 0.1 to 0.2 eV per atom above measured ones, but those of Pt's alloys with Cr or Fe (CrPt₃, FePt, FePt₃ and Fe₃Pt) lay about as far below.", "r²SCAN can give a metal moments that are too large, or that the real one lacks, and can choose the wrong order."], "caution": "Some of these results are doubtful; see the notes after them.", "structure": {"cell": {"a": 8.352, "b": 5.112, "c": 8.742}, "sites": [["Sc", "4c", 0.1753, 0, 0], ["Sc", "4c", 0.3069, 0, 0.3353], ["Co", "2a", 0, 0, 0.4992], ["Co", "2b", 0.5, 0, 0.8341], ["Co", "4d", 0, 0.2362, 0.2583], ["Al", "4c", 0.2425, 0, 0.6773], ["Al", "4e", 0.5, 0.2456, 0.0785]], "relaxed_in": "r²SCAN", "before_relaxation": {"source": "a calculated one from the Materials Project", "space_group": "Amm2", "cell": {"a": 8.144, "b": 5.197, "c": 8.817}, "sites": [["Sc", "4c", 0.1734, 0, 0], ["Sc", "4c", 0.295, 0, 0.3374], ["Co", "2a", 0, 0, 0.4968], ["Co", "2b", 0.5, 0, 0.8364], ["Co", "4d", 0, 0.2326, 0.2615], ["Al", "4c", 0.2305, 0, 0.677], ["Al", "4e", 0.5, 0.2454, 0.0821]]}}, "values": {"formation_energy_eV_per_atom": -0.44, "energy_above_hull_meV_per_atom": 37, "cohesive_energy_eV_per_atom": 4.56, "band_gap_eV": 0.0, "states_at_fermi_level_per_eV_per_atom": 0.58, "unenhanced_sommerfeld_coefficient_mJ_per_K2_per_mol_of_atoms": 1.37, "density_g_per_cm3": 4.66, "volume_Å3_per_atom": 15.55, "magnetic_order": "antiferromagnetic", "kind_of_order_is_decided_in_this_method": false, "net_moment_μB_per_formula_unit": 0.0, "dimensions_of_bonding": 3, "is_polar": true, "nearest_neighbours_Å": {"Co–Co": 2.41, "Co–Al": 2.48, "Sc–Al": 2.88, "Sc–Co": 2.9}, "neighbours": {"Sc1": "5 Al (1 at 2.88, 2 at 3.04 and 2 at 3.07 Å), 7 Co (2 at 2.90, 4 at 2.95 and 1 at 3.07 Å) and 4 Sc (1 at 2.93 and 3 at 3.13 Å)", "Sc2": "5 Co (2 at 2.91, 1 at 2.94 and 2 at 3.02 Å), 7 Al (2 at 2.95, 2 at 2.97 and 3 at 3.04 Å) and 4 Sc (3 at 3.13 and 1 at 3.23 Å)", "Co1 and Co3": "4 Co at 2.41 to 2.70 Å, 2 Al at 2.53 to 2.55 Å and 6 Sc at 2.90 to 2.95 Å [icosahedron]", "Co2": "6 Al (2 at 2.48, 2 at 2.55 and 2 at 2.59 Å) and 6 Sc (4 at 3.02 and 2 at 3.07 Å) [icosahedron]", "Al1": "4 Co (2 at 2.53 and 2 at 2.55 Å), 2 Al at 2.66 Å and 6 Sc (1 at 2.88, 2 at 2.95 and 3 at 3.04 Å) [icosahedron]", "Al2": "2 Co at 2.48 and 2.59 Å, 4 Al (1 at 2.51, 1 at 2.60 and 2 at 2.66 Å) and 6 Sc (2 at 2.97, 2 at 3.04 and 2 at 3.07 Å) [icosahedron]"}, "lowest_mixture_of_other_formulas": [{"formula": "Sc6Co5Al7", "space_group": "P6_3/mcm", "share_of_atoms": 0.75, "formation_energy_eV_per_atom": -0.509, "structure_is_by_analogy": true}, {"formula": "Sc2Co3Al", "space_group": "P6_3/mmc", "share_of_atoms": 0.25, "formation_energy_eV_per_atom": -0.382, "structure_is_from": "Alexandria"}], "energy_above_that_mixture_meV_per_atom": 37}, "notes_on_the_results": {"notes": ["Another structure of this formula, one from OQMD in space group Pnma, lies 19 meV per atom above the crystal.", "The magnetic order is undecided, since the lowest states are too close to rank with confidence.", "In its magnetic order, a distortion strains the crystal by up to 0.4% and shifts atoms by up to 0.02 Å, which is averaged out in the structure that is given."]}, "run_times": {"relaxation_and_ground_state": ["r²SCAN single point, 3 runs (12 atoms, spin-polarised): from 24 s (48 k-points) to 1.8 min (512 k-points) on 4 vCPUs, summing to 3.6 min.", "r²SCAN relaxation, 2 runs (spin-polarised): 5 s (12 atoms, 240 k-points, 7 steps) and 9 s (24 atoms, 256 k-points, 6 steps) on one H100 GPU.", "r²SCAN relaxation (12 atoms, 512 k-points, spin-polarised, 4 steps): 2.9 min on 4 vCPUs (Intel Xeon 6975P-C).", "r²SCAN single point, 15 runs: from 9 s (12 atoms, 180 k-points, light settings) to 4.2 min (24 atoms, 96 k-points, spin-polarised, light settings) on 4 vCPUs, summing to 24 min.", "r²SCAN single point, 7 runs (spin-polarised): from 11 s (12 atoms, 180 k-points, light settings) to 50 s (24 atoms, 96 k-points, light settings) on 16 vCPUs (AMD EPYC), summing to 2.6 min.", "r²SCAN single point (12 atoms, 180 k-points, spin-polarised, light settings): 28 s on 16 vCPUs (AMD EPYC).", "r²SCAN relaxation (12 atoms, 216 k-points, spin-polarised, 4 steps): 2.4 min on 4 vCPUs (Intel Xeon).", "r²SCAN single point with band energies (24 atoms, 256 k-points, bands at 173 k-points, spin-polarised): 4.9 min on 16 vCPUs (AMD EPYC).", "Together these used 4.3 vCPU-hours and 15 s of an H100."]}}